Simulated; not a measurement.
{"formula": "BN", "space_group": "F-43m", "property": "the optical frequencies, with the atoms that move in each", "method": {"name": "lattice dynamics at Γ, starting from the crystal as relaxed in BEEF-vdW", "program": "VASP 6.6.1", "run_in": "BEEF-vdW", "as_run": ["VASP calculated the vibrations at Γ from displacements in BEEF-vdW, for the relaxed crystal."], "in_general": "The harmonic frequencies at the zone centre of the primitive cell are calculated in the ground state's own method and magnetic order, for a metal or an insulator. They leave out the longitudinal shift, anharmonicity and the rest of the zone, so they can't show that a crystal is stable. Against 15 or more crystals' measurements, r²SCAN's and HSE06's highest frequency was typically 2 or 3% off, more if soft. Our DFT code gives the force constants, or VASP the forces on displaced atoms, from which our own scripts take them. The scripts impose the crystal's symmetry and the acoustic sum rule, and find the modes."}, "notes": ["VASP calculated the vibrations at Γ from displacements in BEEF-vdW, for the relaxed crystal."], "values": {"lowest_optical_vibration_at_Γ_in_cm⁻¹": 1021, "highest_vibration_at_Γ_without_the_longitudinal_shift_in_cm⁻¹": 1021}, "structure": {"cell": {"a": 3.627}, "sites": [["B", "4a", 0, 0, 0], ["N", "4c", 0.25, 0.25, 0.25]], "relaxed_in": "BEEF-vdW", "starting_structure": "a measured one from the Crystallography Open Database"}, "notes_on_the_results": {"notes": ["Optical vibrations at Γ in cm⁻¹: 1021 (×3). Its kinetic energy is 56% B and 44% N. In a polar crystal these are the transverse frequencies.", "Each element's frequency in cm⁻¹, if one of its atoms moved in every primitive cell, all in step, with the other atoms held, as a root mean square over sites and directions: B 767 and N 674. That leaves out the forces between an atom and its own copies, the nearest 2.6 Å away, so an atom that moved alone could be far faster. The root mean square of all the frequencies at Γ, with the three acoustic ones as zero, is 722 cm⁻¹."]}, "run_times": {"this_calculation": ["VASP, BEEF-vdW forces in one displaced cell for Γ phonons, 2 runs (2 atoms, 9×9×9 k-mesh): 12 to 15 s each on 16 vCPUs."]}}